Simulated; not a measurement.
{"formula": "Sr2NdTaO6", "space_group": "P2_1/c", "property": "band gap", "method": {"name": "HSE06, without phonons or spin–orbit coupling, but for the values that name the coupling", "program": "our DFT code"}, "notes": ["HSE06's band edges were sought on its k-mesh, at points where the ground state's bands lie at or near their edges, and where its own levels pointed to a narrower gap. So a place that symmetry doesn't fix is usually taken from those bands, and is only rough.", "Real 4f levels can lie within the gap, and absorb light below it.", "Coordinates of k are in the reciprocal axes of the conventional cell.", "The remaining notes are on the crystal's structure and ground state.", "Nd is calculated as trivalent, with its 4f electrons held in the core, so their moment and levels are left out. Its PAW file is pslibrary's, regenerated with an added f projector that was set by agreement with VASP.", "The ground state's values with spin–orbit coupling are our DFT code's without it, plus the changes that VASP finds in r²SCAN, since our DFT code can't add it with our PAW files that hold 4f electrons in the core."], "structure": {"cell": {"a": 5.871, "b": 6.015, "c": 10.203, "beta": 124.82}, "sites": [["Sr", "4e", 0.2604, 0.0443, 0.7487], ["Nd", "2a", 0, 0, 0], ["Ta", "2d", 0.5, 0, 0.5], ["O", "4e", 0.1772, 0.0352, 0.2722], ["O", "4e", 0.2735, 0.6863, 0.0469], ["O", "4e", 0.3732, 0.2729, 0.555]], "relaxed_in": "r²SCAN", "starting_structure": "a measured one from the Crystallography Open Database"}, "values": {"band_gap_eV": 5.29, "gap_type": "indirect", "valence_top_at": "near k = (0.04, 0.4, −0.41)", "conduction_bottom_at": "Γ", "least_direct_gap_eV": 5.44, "least_direct_gap_at": "Γ", "band_gap_with_spin_orbit_eV": 5.23, "least_direct_gap_with_spin_orbit_eV": 5.34}, "ground_state": {"method": "r²SCAN", "program": "our DFT code", "energy_above_hull_meV_per_atom": 0, "band_gap_eV": 4.25, "band_gap_with_spin_orbit_eV": 4.19, "magnetic_order_without_4f_moments": "none"}, "notes_on_the_results": {"notes": ["The gap with spin–orbit coupling is HSE06's, less the 0.06 eV that the coupling takes from the gap in VASP's r²SCAN on this structure. That is only an estimate. The least direct gap with it is estimated in the same way. The coupling can't be added in our DFT code, since our PAW files with 4f electrons in the core are only scalar-relativistic."], "on_the_method": {"known_error": "In our tests on 35 oxides of early transition metals to which it gave over 4 eV, HSE06's gap was always wider than the measured one, mostly an edge of absorption, by 1.0 eV on average."}}, "run_times": {"this_property": ["Our DFT code, HSE06 single point with band energies (20 atoms, 24 k-points, bands at 8 k-points): 99 s on 16 vCPUs (AMD EPYC)."]}}